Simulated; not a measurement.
{"formula": "SrNb2V2O11", "space_group": "Cm", "property": "a calculation that gave no result", "of": {"calculation": "band gap's change with temperature"}, "method": {"name": "the non-adiabatic theory of Allen, Heine and Cardona, with r²SCAN's electrons and harmonic phonons from displaced atoms in a supercell", "program": "VASP 6.6.1, and our DFT code for the ground state and the response to a field"}, "notes": ["The remaining notes are on the crystal's structure and ground state.", "In our tests on thirteen oxides of pentavalent V, the gap in r²SCAN was from 13% narrower than the measured one to 30% wider, and more often wider."], "structure": {"cell": {"a": 9.526, "b": 5.552, "c": 9.504, "beta": 109.22}, "sites": [["Sr", "2a", 0, 0, 0], ["Nb", "2a", 0.0863, 0, 0.3896], ["Nb", "2a", 0.8271, 0, 0.6116], ["V", "2a", 0.3659, 0, 0.185], ["V", "2a", 0.5735, 0, 0.8157], ["O", "2a", 0.2326, 0, 0.2714], ["O", "2a", 0.2718, 0, 1.0063], ["O", "2a", 0.5986, 0, -0.0057], ["O", "2a", 0.7466, 0, 0.7896], ["O", "2a", 0.9269, 0, 0.4687], ["O", "4b", 0.192, 0.2505, 0.5164], ["O", "4b", 0.4745, 0.2593, 0.2262], ["O", "4b", 0.4743, 0.2592, 0.7445]], "relaxed_in": "r²SCAN", "starting_structure": "a calculated one from the Open Quantum Materials Database"}, "ground_state": {"method": "r²SCAN", "program": "our DFT code", "energy_above_hull_meV_per_atom": 0, "magnetic_order": "none"}, "notes_on_the_results": {"notes": ["In r²SCAN it has an imaginary phonon, of 5i meV, at Γ, so there are no harmonic vibrations to average over. So soft a mode depends on the functional and the meshes, and needn't mean that the crystal distorts."]}, "run_times": {"this_calculation": ["Our DFT code, r²SCAN single point (16 atoms, 64 k-points): 14 s on 4 vCPUs (AMD EPYC).", "Our DFT code, r²SCAN DFPT permittivity and Born charges with their ground state (16 atoms, 64 k-points, further k-points of its own for the field's response): 21 s on 16 vCPUs (AMD EPYC).", "The learned potential PET-OMAD, relaxation, and quasi-harmonic phonons in supercells (16-atom unit cell): 1.8 min on 16 vCPUs (AMD EPYC).", "The learned potential PET-MAD, relaxation, and quasi-harmonic phonons in supercells (16-atom unit cell): 3.1 min on 16 vCPUs (AMD EPYC)."]}}